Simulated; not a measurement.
{"title": "Selective deposition: H₂ [hydrogen] on what CoCp(CO)₂ [dicarbonyl(cyclopentadienyl)cobalt] leaves on Cu₂O(100) with 5.6 bridging OH per nm² (a model of copper's native oxide)", "notation": "A star marks what is bound to the surface. Cp is cyclopentadienyl and CO is carbonyl. Where an atom is called the face's, it may be the fragment's.", "series": [{"series": "Selective deposition: H₂ [hydrogen] on what CoCp(CO)₂ [dicarbonyl(cyclopentadienyl)cobalt] leaves on each surface", "what_changes": "the surface"}, {"series": "Selective deposition: H₂ [hydrogen] on what each precursor leaves on Cu₂O(100) with 5.6 bridging OH per nm² (a model of copper's native oxide)", "what_changes": "the precursor"}, {"series": "Selective deposition: each co-reactant on what CoCp(CO)₂ [dicarbonyl(cyclopentadienyl)cobalt] leaves on Cu₂O(100) with 5.6 bridging OH per nm² (a model of copper's native oxide)", "what_changes": "the co-reactant"}], "method": {"slab": "The slab was cut from the bulk crystal, with 4 planes of Cu, and an H on each outer O of both sides, so that every Cu is Cu(I) with two bonds. The whole slab was relaxed, and its lower half then held. Three anneals of 1.5 ps from 550 K in r²SCAN+rVV10 found no lower form. It carries the product of the fastest first reaction that was found, CoCp(CO)₂ → C₇H₄CoO₂* + H*, by C–H scission. For this record DFT relaxed all but the 56 held atoms of the slab's 135 (CoCu₆₄C₇H₂₁O₄₂), in a periodic cell of 11.96 by 11.96 Å at 90° (1.43 nm²) that is 27.5 Å high.", "dft": "Plane-wave PAW DFT in our DFT code, with a cutoff of 540 eV (around which the plane waves fade out), the Γ point alone, Gaussian smearing of 0.01 eV and a dipole correction. Each gas is one molecule in a box, at the same cutoff. Structures were converged on r²SCAN+rVV10's own forces, to 0.03 eV/Å unless a doubt says otherwise, by our optimiser, in which a learned potential only chooses the next point. Each energy is then a single point with a search for lower electronic states, magnetic ones included. The values in HSE06-D3(BJ), optB88-vdW and rev-vdW-DF2 are such single points on r²SCAN+rVV10's structures, and not those methods' own minima or saddles. ωB97M-V was run only where r²SCAN+rVV10 gives the slab a gap of over 1.2 eV in all the states concerned.", "search_for_poses": "The bound state is the lowest unreacted one that the searches for reactions met, so only places near the reacting sites were tried.", "search_for_reactions": "The sorts of reaction were chosen by rule, from the molecule's groups and the face's sites. Each was searched with the potential PET-MAD (PET-MAD-S 1.6, learned from r²SCAN without spin), with D3(BJ) added, from many docked starts at a few sites of each kind, by climbing from half-made bonds and by driving them. A second search with a learned potential proposed further paths. DFT followed the likeliest paths of the likeliest sorts, going by their tops and by how firmly their products are held. A product is its own path's, and a lower one may lie at another site. No barrier was searched for between the gas, the bound state and a path's own start. A lower path, or another reaction altogether, may exist.", "warnings": "The optimiser's points go through the program's interface for dynamics, which can warn of a trajectory's energy whenever the search jumps to an unrelated structure. A real change of electronic state at a given structure shows against its single point, and is then listed as a doubt.", "states": "All of these are r²SCAN+rVV10's, unless a key names another method. An atom's number is its place in the cell, and a bonded neighbour is any atom within about 1.3 times the sum of the covalent radii, which at a saddle can be a mere contact. An imaginary wavenumber is from DFT's curvature along a direction that the optimiser's model gave, so its size is a lower limit. Atoms' moments are Hirshfeld's. A slab's gap and edges are those of the whole thin slab at its k-points, surface states and underside included, so they aren't the material's own. Where a molecule has no bound empty level, its LUMO is a state of its box. The dipole is the whole cell's, and is positive where its positive end is on top. Positions are those of the molecule and the atoms that hold it, with the vacuum along +z."}, "known_errors": ["This method's transition states missed our check against measurements: r²SCAN+rVV10 put 18 of 19, mostly of small molecules on silicon and metals, lower against the gas than experiments do, and was off by 0.38 eV on average (76% of their mean size, or 3.7 decades in a rate at 250 °C), and rev-vdW-DF2 by 0.30 eV (59%). A second check judged r²SCAN+rVV10's mean errors by pass marks that we fixed beforehand. Its measurements are mostly of small molecules, and its desorptions mostly of weakly bound ones, near 200 K. The 55 free-energy barriers to desorption from metals were 22% off, mostly too high, which passes, but is no better than guessing one value for all (rev-vdW-DF2 was 30% off, mostly too low, and misses). Without Au and Ag r²SCAN+rVV10's error is 32%, which would miss. The 31 on bare oxides and graphite were 18% off, which passes (rev-vdW-DF2 was 29% off, and misses). The 20 prefactors of desorption were 1.5 decades off, mostly too high, which only just passes, but is no better than guessing one value for all. The 16 free-energy barriers to a first reaction on metals were 26% off, mostly too low, which misses (rev-vdW-DF2 was 26% off, mostly too low, and misses). The 14 free-energy barriers to a layer's decomposition on metals were 51% off, mostly too high, which misses, and is no better than guessing one value for all (rev-vdW-DF2 was 50% off, and misses). The worst was four times too high, in a perfect layer that left its fragments no free site, and 3 more layers gave no value. The 10 chances that a precursor reacts at a collision were 4.2 decades off, too high in 8, which misses, and is no better than guessing one value for all (rev-vdW-DF2 was 4.0 decades off, too high in 8, and misses). About half of those references are our estimates from the dose that saturates a face, whereas the calculation is for its best site. The 12 chances that H₂ or CH₄ reacts at a collision with a metal were 1.6 decades off, too high in 12, which passes (rev-vdW-DF2 was 1.0 decades off, too high in 10, and passes). The 43 full layers' densities were 27% off, which misses. On metals the outcome was right for 42 of 43 molecules that react on heating, and 18 of 27 that leave whole, which misses. Another 5 of its slowest cases hadn't ended. No rate was checked for a precursor of Mo, Ru or Hf, on a native oxide, or for any precursor on a layer.", "In r²SCAN+rVV10, 39 bound states moved by 0.02 eV on average (1% of the binding), and by 0.2 eV at most. The tops of 34 fastest reactions moved by 0.11 eV (11% of the barrier): four were lower by 0.1 to 0.5 eV, and three were higher, the worst by 0.8 and 1.2 eV. Once a slower reaction's top fell by 0.5 eV, which made it the fastest. Both searches share their potentials and their rules for sites, so they can miss the same path.", "Four cases with cobalt's spin, three of them on its oxide, were repeated in VASP as r²SCAN+rVV10 single points. Of their 14 energies, 12 agree within 0.03 eV (by 1% of their mean size, on average). The other two are 0.4 and 1.1 eV higher in VASP (32% and 24%), which kept another spin in the first, and probably another electronic state in the second. Two repeats on the metal didn't finish.", "Outside the rates, energies are electronic ones, extrapolated to no smearing, with no zero-point, thermal or entropy terms and no spin–orbit coupling. They hold for this slab and coverage, and the slab's size wasn't varied for this case.", "The face is one ideal slab, without steps, defects or impurities other than any that its description names, and it carries one such molecule in each cell.", "These are calculated steps on ideal slabs, and no forecast of whether or where a film grows, even where the methods agree. A rule that we built on such steps called 22 of 50 published cases of selective deposition rightly (44%), where always saying “no selectivity” gets 25."], "doubts": ["A real native oxide is disordered, can have Cu(II) at its top, and has the metal beneath it. This slab has none of those, and no Cu that lacks a bond.", "The fragment is taken as given. By r²SCAN+rVV10 at 250 °C and 10 Pa it forms at 10^-5.5 s⁻¹ for each site, and falls back at 10^-1.5 s⁻¹. That first reaction has doubts of its own."], "binding": {"value": {"quantity": "adsorption energy, which is negative where it binds. With its sign turned it's the barrier to desorption, if none lies in the way of adsorption", "eV": {"r²SCAN+rVV10": -0.1, "HSE06-D3(BJ)": -0.13, "optB88-vdW": -0.12, "rev-vdW-DF2": -0.1}, "agreement": "The slab's 4 methods with dispersion agree on the sign, and span 0.03 eV, or 30% of r²SCAN+rVV10's value."}, "held_by": "no bond or hydrogen bond, going by distances", "shortest_distances_Å": {"its H to the face's O": 2.54}, "states": {"the surface alone": {"bonded_neighbours_Å": {"O101": "H117 0.98, Cu85 1.85, Cu93 1.85", "H114": "O98 0.96"}, "bader_charges_e": {"O101": -1.17, "H114": 0.57}, "gap_eV": {"r²SCAN+rVV10": 1.17, "HSE06-D3(BJ)": 2.4}, "band_edges_from_the_vacuum_eV": {"r²SCAN+rVV10": {"highest_filled": -3.97, "lowest_empty": -2.8}, "HSE06-D3(BJ)": {"highest_filled": -4.7, "lowest_empty": -2.29}}, "dipole_e_Å": 0.16}, "the free molecule": {"bonded_neighbours_Å": {"H136": "H137 0.74", "H137": "H136 0.74"}, "bader_charges_e": {"H136": 0.0, "H137": 0.0}, "homo_lumo_gap_eV": {"r²SCAN+rVV10": 10.91, "HSE06-D3(BJ)": 11.49}}, "the bound molecule": {"bonded_neighbours_Å": {"O101": "H117 0.98, Cu85 1.85, Cu93 1.85", "H114": "O98 0.96", "H136": "H137 0.75", "H137": "H136 0.75"}, "bader_charges_e": {"O101": -1.18, "H114": 0.57, "H136": -0.04, "H137": 0.03, "sum over the atoms from the gas": 0.0}, "gap_eV": {"r²SCAN+rVV10": 1.17, "HSE06-D3(BJ)": 2.41}, "dipole_e_Å": 0.16}}, "vibrations": {"method": "r²SCAN+rVV10, harmonic, with imaginary wavenumbers written as negative", "moving_atoms": "H2", "zero_point_energy_less_the_reactants_eV": 0.07, "wavenumbers_per_cm": [4324, 394, 348, 187, 147, 91]}, "positions_Å": "Cu85 -2.82 7.32 13.89; Cu93 -2.82 4.57 13.90; O98 -6.07 8.95 15.02; O101 -2.62 5.95 15.11; H114 -5.29 8.92 15.58; H117 -1.70 5.91 15.45; H136 -4.45 7.55 17.31; H137 -4.11 7.14 16.78"}, "reactions": [{"sort": "displacement of the fragment's CO", "equation": "Co(CO)₂(C₅H₄)* + H₂ → Co(CO)(C₅H₄)(H₂)* + CO, with the co-reactant's H–H bond parted", "outcome": "All the structures that it had calculated, on any proposed path, were then linked to their near neighbours. The top that is given is the highest structure on the lowest such chain from the whole molecule to a product of this sort, perhaps at another site. That product is the one given on the surface. The products apart are the first search's, at the same site. Any doubts or notes on a saddle or a path are the first search's. The product has a lower form, which a learned potential found and DFT relaxed, and the way to it wasn't calculated.", "doubts": ["Its top is the highest structure on the lowest way through all that DFT's search calculated, and may be no true saddle.", "Some of these results are doubtful; see the notes after them."], "values": [{"quantity": "barrier, from the bound molecule to the approximate top", "eV": {"r²SCAN+rVV10": 1.75, "HSE06-D3(BJ)": 1.67, "optB88-vdW": 2.16, "rev-vdW-DF2": 2.22}, "agreement": "The slab's 4 methods with dispersion span 0.55 eV, or 31% of r²SCAN+rVV10's value."}, {"quantity": "energy of the approximate top, from the reactants apart", "eV": {"r²SCAN+rVV10": 1.65, "HSE06-D3(BJ)": 1.54, "optB88-vdW": 2.04, "rev-vdW-DF2": 2.13}, "agreement": "The slab's 4 methods with dispersion agree on the sign, and span 0.59 eV, or 36% of r²SCAN+rVV10's value."}, {"quantity": "reaction energy with all the products on the surface, from the reactants apart", "eV": {"r²SCAN+rVV10": 0.52, "HSE06-D3(BJ)": 1.04, "optB88-vdW": 0.81, "rev-vdW-DF2": 0.77}, "agreement": "The slab's 4 methods with dispersion agree on the sign, and span 0.52 eV, or 100% of r²SCAN+rVV10's value."}, {"quantity": "reaction energy with the by-product in the gas, from the reactants apart", "eV": {"r²SCAN+rVV10": 1.02, "HSE06-D3(BJ)": 1.0, "optB88-vdW": 1.1, "rev-vdW-DF2": 1.05}, "agreement": "The slab's 4 methods with dispersion agree on the sign, and span 0.10 eV, or 10% of r²SCAN+rVV10's value."}, {"quantity": "the same, with the product in its settled form", "eV": {"r²SCAN+rVV10": 0.9, "HSE06-D3(BJ)": 0.87, "optB88-vdW": 1.0, "rev-vdW-DF2": 0.97}, "agreement": "The slab's 4 methods with dispersion agree on the sign, and span 0.13 eV, or 14% of r²SCAN+rVV10's value."}, {"quantity": "desorption energy of the by-product, which includes the surface's relaxation afterwards, with no barrier searched for", "eV": {"r²SCAN+rVV10": 0.5, "HSE06-D3(BJ)": -0.04, "optB88-vdW": 0.29, "rev-vdW-DF2": 0.28}, "agreement": "The slab's 4 methods with dispersion disagree on the sign, and span 0.54 eV, or 108% of r²SCAN+rVV10's value."}], "notes": ["Where two minima follow each other on the path, the saddle between them wasn't located. They can differ in conformation or in bonding.", "HSE06-D3(BJ)'s values are less sure, since the program warned of the saddle (uncompensated moments).", "In HSE06-D3(BJ) the atoms' moments differ much from r²SCAN+rVV10's in the saddle."], "states": [{"state": "the approximate top", "lengths_Å": {"Co121–H137": 1.71, "Co121–C132": 2.43, "Co121–H136": 1.69, "H136–H137": 0.81}, "bonded_neighbours_Å": {"Co121": "H136 1.69, H137 1.71, C134 1.80, C125 2.20, C124 2.22, C123 2.22, C122 2.23, C126 2.26", "C132": "O133 1.16, Cu96 2.05", "H136": "H137 0.81, Co121 1.69", "H137": "H136 0.81, Co121 1.71"}, "bader_charges_e": {"Co121": 0.8, "C132": 0.93, "H136": -0.02, "H137": -0.01}, "moments_muB": {"cell": 2.0, "Co121": 1.57, "Cu96": 0.11}, "gap_eV": {"r²SCAN+rVV10": 0.92, "HSE06-D3(BJ)": 2.15}, "dipole_e_Å": 0.05}, {"state": "the surface after the step", "is": "a minimum", "lengths_Å": {"Co121–H137": 1.45, "Co121–H136": 1.51, "H136–H137": 1.85}, "bonded_neighbours_Å": {"Co121": "H137 1.45, H136 1.51, C132 1.70, C123 2.07, C124 2.07, C125 2.08, C126 2.10, C122 2.15", "H136": "Co121 1.51, Cu86 1.75", "H137": "Co121 1.45"}, "bader_charges_e": {"Co121": 0.62, "H136": -0.19, "H137": -0.08}, "gap_eV": {"r²SCAN+rVV10": 1.16, "HSE06-D3(BJ)": 2.4}, "band_edges_from_the_vacuum_eV": {"r²SCAN+rVV10": {"highest_filled": -4.02, "lowest_empty": -2.85}, "HSE06-D3(BJ)": {"highest_filled": -4.69, "lowest_empty": -2.29}}, "dipole_e_Å": 0.12, "other_bonds_since_the_reactants": "Cu86–H136 formed"}, {"state": "the settled product", "bonded_neighbours_Å": {"Co121": "H136 1.46, H137 1.51, C132 1.71, C126 2.06, C125 2.07, C124 2.08, C123 2.10, C122 2.16", "H136": "Co121 1.46", "H137": "Co121 1.51, Cu86 1.75"}, "bader_charges_e": {"Co121": 0.65, "H136": -0.16, "H137": -0.18}, "gap_eV": {"r²SCAN+rVV10": 1.17, "HSE06-D3(BJ)": 2.4}, "dipole_e_Å": 0.16}, {"state": "the products together on the surface", "bonded_neighbours_Å": {"Co121": "H137 1.45, H136 1.50, C134 1.70, C123 2.06, C124 2.06, C125 2.08, C126 2.10, C122 2.15", "C132": "O133 1.15, Cu96 1.83, Cu83 2.14", "H136": "Co121 1.50, Cu86 1.76", "H137": "Co121 1.45"}, "bader_charges_e": {"Co121": 0.62, "C132": 0.94, "H136": -0.19, "H137": -0.09}, "gap_eV": {"r²SCAN+rVV10": 1.16, "HSE06-D3(BJ)": 2.38}, "dipole_e_Å": 0.06}], "positions_Å": {"the approximate top": "Cu96 -0.08 13.36 14.16; Co121 0.07 10.64 16.95; C132 0.68 12.78 15.97; O133 1.20 13.57 16.63; C134 -1.26 11.58 17.70; O135 -2.13 12.10 18.26; H136 1.13 11.12 18.17; H137 1.60 11.18 17.51", "the surface after the step": "Cu86 -0.04 10.28 14.09; Co121 0.00 10.67 16.67; C132 -0.70 11.99 17.48; O133 -1.10 12.92 18.02; H136 -0.05 11.47 15.38; H137 1.19 11.48 16.75"}, "notes_on_the_results": {"doubts": ["Intermediate 1 lies 1.18 eV above the path's start. No path up to it was converged, so a higher saddle may lie there.", "The total spin changes between the path's start and intermediate 1. The crossing between the spin states wasn't calculated, and may lie higher or slow the step.", "The total spin changes between intermediate 1 and the saddle. The crossing between the spin states wasn't calculated, and may lie higher or slow the step.", "The program warned of the electronic state or energy of the saddle (changed spin)."]}}], "rates": {"about": "Rates are by transition-state theory, from each named method's energies on r²SCAN+rVV10's structures, with a value for each temperature. The spread is the range of the methods' logarithms. rev-vdW-DF2 and optB88-vdW are close kin, so their agreement shows little. Gases are ideal, with their translation, rigid rotation, symmetry number and spin. Calculated vibrations are r²SCAN+rVV10's harmonic ones, of the whole molecule and of the surface's light atoms that it engages. A small imaginary one counts as real, and any under 50 cm⁻¹ is raised to that. Estimated vibrations come from a rule of ours, which turns a gas's rigid motions into soft vibrations and is fitted to calculated ones, so their prefactors are only typical ones. On 919 calculated states, most of them outside that fit, it misses the free energy's thermal part by 12% on average (about 13-fold in a rate at 280 °C), and by far more with bulky ligands, so it's shifted to match a like calculated state where there is one. Where H₂ meets a precursor's fragment, the estimate for a top or an added product is instead the median of the like calculated ones, which misses those by 7% on average. Every site is taken to cover 0.2 nm², to match the calculated one, to ignore its neighbours and to trap each molecule that strikes it while it's empty. Desorption follows from that by detailed balance. “At once” marks a constant over kT/h, about 10¹³ s⁻¹, where this theory fails and no spread is given. A reaction's rate is how fast an unreacted site is converted for good, if that were its only reaction. A product can fall back until its by-product leaves, or until a further step uses it up, which is assumed to take a second. Only the time that a site spends unreacted is counted, so a rate can exceed that step's. The rate includes the wait for a molecule, so it can't exceed the collisions, and methods that all reach that limit may still differ on the barrier. Tunnelling, other conformers and a weakly bound molecule's free gliding are left out, so the spread isn't the whole error. These are single steps on an ideal face, and not rates of growth.", "celsius": [150, 250, 350, 450], "gas_pressure_Pa": 10, "log10_collisions_with_a_site_per_second": [5.3, 5.2, 5.2, 5.1], "the_whole_molecule": {"vibrations": "calculated", "entropy_of_adsorption_J_per_mol_K_at_250_C_and_1_bar": -80, "desorption": {"log10_rate_constant_per_second": {"r²SCAN+rVV10": ["at once", "at once", 13.1, 13.1], "rev-vdW-DF2": ["at once", "at once", "at once", 13.1], "optB88-vdW": [12.8, 12.9, 13.0, 13.0], "HSE06-D3(BJ)": [12.7, 12.8, 12.9, 12.9], "spread": [null, null, null, 0.2]}}, "log10_share_of_sites_taken_if_it_did_not_react": {"r²SCAN+rVV10": [-7.8, -7.9, -7.9, -7.9], "rev-vdW-DF2": [-7.9, -7.9, -8.0, -8.0], "optB88-vdW": [-7.6, -7.7, -7.8, -7.8], "HSE06-D3(BJ)": [-7.5, -7.6, -7.7, -7.8], "spread": [0.4, 0.3, 0.3, 0.2]}}, "reactions": [{"equation": "Co(CO)₂(C₅H₄)* + H₂ → Co(CO)(C₅H₄)(H₂)* + CO, with the co-reactant's H–H bond parted", "note": "An approximate top stands in for its transition state, so its rate is rough.", "vibrations": "calculated and estimated", "over_its_transition_state_from_the_bound_molecule": {"log10_prefactor_per_second_at_250_C": 11.6, "arrhenius_activation_energy_eV_at_250_C": {"r²SCAN+rVV10": 1.73, "rev-vdW-DF2": 2.21, "optB88-vdW": 2.15, "HSE06-D3(BJ)": 1.66}, "log10_rate_constant_per_second": {"r²SCAN+rVV10": [-9.1, -5.2, -2.5, -0.5], "rev-vdW-DF2": [-14.8, -9.7, -6.3, -3.9], "optB88-vdW": [-14.0, -9.1, -5.8, -3.4], "HSE06-D3(BJ)": [-8.2, -4.4, -1.8, 0.0], "spread": [6.6, 5.3, 4.5, 3.9]}}, "log10_reverse_rate_constant_per_second": {"r²SCAN+rVV10": [-0.2, 2.4, 4.2, 5.5], "rev-vdW-DF2": [-2.9, 0.3, 2.4, 4.0], "optB88-vdW": [-1.4, 1.5, 3.4, 4.8], "HSE06-D3(BJ)": [7.3, 8.5, 9.3, 9.9], "spread": [10.2, 8.2, 6.9, 5.9]}, "desorption_of_its_by_product": {"log10_prefactor_per_second_at_250_C": 15.9, "arrhenius_activation_energy_eV_at_250_C": {"r²SCAN+rVV10": 0.41}, "log10_rate_constant_per_second": {"r²SCAN+rVV10": [11.0, 11.9, 12.5, 13.0], "rev-vdW-DF2": ["at once", "at once", "at once", "at once"], "optB88-vdW": ["at once", "at once", "at once", "at once"], "HSE06-D3(BJ)": ["at once", "at once", "at once", "at once"]}}, "log10_chance_that_a_colliding_molecule_reacts_before_it_leaves": {"r²SCAN+rVV10": [-22.2, -18.3, -15.6, -13.6], "rev-vdW-DF2": [-27.9, -22.9, -19.5, -17.0], "optB88-vdW": [-26.9, -22.1, -18.8, -16.4], "HSE06-D3(BJ)": [-20.9, -17.2, -14.7, -12.9], "spread": [7.0, 5.7, 4.8, 4.1]}, "log10_rate_per_site_per_second": {"r²SCAN+rVV10": [-16.9, -13.0, -10.4, -8.5], "rev-vdW-DF2": [-22.6, -17.7, -14.3, -11.8], "optB88-vdW": [-21.6, -16.9, -13.6, -11.2], "HSE06-D3(BJ)": [-15.7, -12.0, -9.5, -7.7], "spread": [6.9, 5.7, 4.8, 4.1]}}]}, "run_times": ["r²SCAN+rVV10 relaxation in our DFT code, with the learned potential PET-MAD choosing the steps, 7 runs (135 to 137 atoms): 75 to 445 s each on 16 vCPUs (AMD EPYC, Intel Xeon).", "r²SCAN+rVV10 single point in our DFT code, with a search for lower electronic states, 15 runs (135 to 137 atoms): 176 to 1,048 s each on 16 vCPUs (AMD EPYC, Intel Xeon).", "r²SCAN+rVV10 relaxation of a molecule in our DFT code, with the learned potential PET-MAD choosing the steps, 2 runs (2 atoms): 10 to 13 s each on 8 vCPUs (AMD EPYC).", "r²SCAN+rVV10 single point of a molecule in our DFT code, with a search for lower electronic states, 2 runs (2 atoms): 13 to 18 s each on 8 vCPUs (AMD EPYC).", "search for the step's paths with the learned potential PET-MAD and D3(BJ) (137 atoms): 3,429 s on 16 vCPUs (AMD EPYC).", "first guesses at the step's saddles with the learned potential PET-MAD and D3(BJ) (137 atoms): 498 s on 16 vCPUs (AMD EPYC).", "searches for saddles and their ends with a learned potential, and not DFT, 3 runs (137 atoms): 40 to 425 s each on one shared H100.", "turning groups about their bonds, with no energies: 3 s on 4 vCPUs (AMD EPYC).", "checks of the proposed structures with the learned potential PET-MAD and D3(BJ) (137 atoms): 350 s on 8 vCPUs (AMD EPYC).", "r²SCAN+rVV10 search for saddles and their ends in our DFT code, with the learned potential PET-MAD choosing the steps, 2 runs (137 atoms): 2,043 to 22,458 s each on 32 vCPUs (AMD EPYC).", "anneals by molecular dynamics, and relaxations with a learned potential, and not DFT (135 atoms): 75 s on one shared H100.", "rev-vdW-DF2 single point in our DFT code, with a search for lower electronic states, 4 runs (135 to 137 atoms): 126 to 347 s each on 16 vCPUs (Intel Xeon).", "optB88-vdW single point in our DFT code, with a search for lower electronic states, 4 runs (135 to 137 atoms): 73 to 394 s each on 16 vCPUs (AMD EPYC, Intel Xeon).", "HSE06-D3(BJ) single point in our DFT code, with a search for lower electronic states, 4 runs (135 to 137 atoms): 836 to 2,066 s each on 16 vCPUs (AMD EPYC, Intel Xeon).", "rev-vdW-DF2 single point of a molecule in our DFT code, with a search for lower electronic states, 2 runs (2 atoms): 10 to 23 s each on 8 vCPUs (AMD EPYC, Intel Xeon).", "optB88-vdW single point of a molecule in our DFT code, with a search for lower electronic states, 2 runs (2 atoms): 10 to 18 s each on 8 vCPUs (AMD EPYC).", "HSE06-D3(BJ) single point of a molecule in our DFT code, with a search for lower electronic states, 2 runs (2 atoms): 9 to 17 s each on 8 vCPUs (AMD EPYC).", "rev-vdW-DF2 single points on 4 structures in our DFT code, with a search for lower electronic states (137 atoms): 1,588 s on 16 vCPUs (Intel Xeon).", "optB88-vdW single points on 4 structures in our DFT code, with a search for lower electronic states (137 atoms): 1,183 s on 16 vCPUs (Intel Xeon).", "HSE06-D3(BJ) single points on 4 structures in our DFT code, with a search for lower electronic states (137 atoms): 3,807 s on 16 vCPUs (AMD EPYC).", "r²SCAN+rVV10 force constants by finite differences in our DFT code, 8 runs (135 to 137 atoms): 303 to 1,003 s each on 16 vCPUs (AMD EPYC, Intel Xeon).", "r²SCAN+rVV10 force constants by finite differences in our DFT code, 2 runs (2 atoms): 25 to 39 s each on 8 vCPUs (AMD EPYC, Intel Xeon)."]}